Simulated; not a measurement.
{"formula": "WO3", "space_group": "P2_1/c", "property": "pair of antisites", "of": {"defect": "O and W on each other's sites", "charge": 0}, "method": {"name": "r²SCAN supercell, relaxed in a fixed cell", "program": "dft", "known_error": "It wasn't checked against measurement; in seven tests a larger cell changed it by up to 0.34 eV, and may change it by more where the two atoms aren't neighbours or leave their sites."}, "notes": ["Those differ slightly, which adds to the error of any difference between the runs, and can by itself fail a check.", "Only the neutral defect was calculated, though in a crystal with a gap a charged one may cost less.", "An element's sites are numbered in the order in which the structure lists them.", "The values leave out spin–orbit coupling.", "The remaining notes are on the crystal's structure and ground state.", "The gap in r²SCAN is typically 20 to 30% too narrow, by our tests."], "values": {"energy_to_exchange_two_nearby_atoms_eV": null}, "structure": {"cell": {"a": 7.341, "b": 7.554, "c": 10.603, "beta": 133.12}, "sites": [["W", "4e", 0.0331, 0.0301, 0.2807], ["W", "4e", 0.4688, 0.5255, 0.7168], ["O", "4e", 0.0229, 0.2406, 0.7353], ["O", "4e", 0.2134, 0.0106, 0.9951], ["O", "4e", 0.2238, 0.0355, 0.5055], ["O", "4e", 0.2787, 0.5339, 0.2787], ["O", "4e", 0.2801, 0.5336, 0.7807], ["O", "4e", 0.5026, 0.7405, 0.2206]], "relaxed_in": "r²SCAN", "starting_structure": "a measured one from the Crystallography Open Database"}, "ground_state": {"method": "r²SCAN", "program": "dft", "energy_above_hull_meV_per_atom": 0, "magnetic_order": "none"}, "notes_on_the_results": {"notes": ["Its energy isn't settled. Of the 9 atoms over 5.0 Å away, it moves 5 by more than the 0.5 Å that is allowed. The largest such move is O's 0.66 Å, so the supercell may be too small for it, or the crystal unstable. A pair that lies 0.95 eV above the cheapest fails a check. Of the 9 atoms over 5.0 Å away, it moves 3 by more than the 0.5 Å that is allowed. The largest such move is O's 0.63 Å, so the supercell may be too small for it, or the crystal unstable. In a supercell of 64 atoms that repeats every 10.5 Å, the calculation gave 7.28 eV for the exchange of O1–W2 (4.03 Å). That is after 0.30 eV was taken off, by an estimate, for electrons or holes that crowd the bands. Relaxed again without the swap, the supercell stays 0.13 eV above the undistorted crystal, so the swap is set against the undistorted one, with only 0.05 eV taken off for that. A lone swap's energy in this crystal may be very different, so nothing here counts as a value. A learned potential (PET-OMat) finds the crystal itself ready to distort, which may be its own error, so DFT started from the undistorted crystal. Other minima weren't looked for, and one may be lower."]}, "run_times": {"this_property": ["The learned potential PET-OMat, relaxations of a supercell with an antisite pair, 2 runs (64 atoms): 1.7 min (20 defect positions) and 3.6 min (28 defect positions) on 16 vCPUs.", "r²SCAN relaxation in a fixed cell, 62 runs (64 atoms, 8 k-points): from 37 s (8 steps) to 4.2 min (spin-polarised, 34 steps) on 16 vCPUs, summing to 2.2 h.", "r²SCAN single point, 100 runs (64 atoms): from 19 s to 52 s (both of those: 8 k-points, spin-polarised) on 16 vCPUs, summing to 49 min.", "r²SCAN single point, 2 runs (32 atoms): 13 s (16 k-points) and 20 s (32 k-points) on 4 vCPUs (AMD EPYC).", "r²SCAN single point (64 atoms, 8 k-points, spin-polarised): 74 s on 16 vCPUs (AMD EPYC).", "Together these used 49 vCPU-hours.", "Its runs, timed or not, include those on the perfect crystal."]}}